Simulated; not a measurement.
{"formula": "VNiRhZn", "space_group": "P4mm", "property": "orbital make-up of the electronic states", "method": {"name": "r²SCAN, with Löwdin's projections of the states", "program": "our DFT code", "known_error": "In our tests on 61 crystals, our DFT code and VASP agreed within 0.05 eV on a centre and 1 point on a share nine times in ten, but another choice of orbitals often changes a share by 10 to 60% of itself, and typically moves a centre by 0.1 eV, or by 0.3 for an early metal's d and 0.7 for a metal's p."}, "notes": ["Our DFT code projects the states on free atoms' orbitals, made orthogonal by Löwdin's method, and our own script averages over energy, so counts and shares are approximate.", "A shell's centre is the mean energy of the middle 80% of its filled states, over all its element's atoms, and its marks are the means around their 10% and 90% points. Its count includes its share of the bonds, so a formally empty shell has one too.", "In our tests against measurement (in arXiv:1505.05245 and arXiv:2007.11150), r²SCAN put the d states of Zn and Cd 1.6 to 3.2 eV too high.", "Energies are from the Fermi level, and states are counted down to −12 eV, or −17 for V 3d and Zn 3d. A shell may have gaps between its marks, so its centre is a mean and needn't be a level. Weight in a distant band can pull a mark far out, and the centre too.", "Densities of states are of both spins, and are converged to about 5%, except beside narrow peaks and in dips. Those at the Fermi level are averaged over about 0.1 eV, so beside a steep edge they take in its tail.", "The rest of the states lies in shells that aren't named, such as most elements' outer s, or in no orbital, as between the atoms. Most metals' empty p shells aren't projected on, so their neighbours' counts and shares take in part of that weight.", "The remaining notes are on the crystal's structure and ground state.", "r²SCAN can give a metal moments that are too large, or that the real one lacks, and can choose the wrong order."], "caution": "The crystal's structure or ground state is in some doubt; see the notes after the results.", "values": {"filled_shells": {"V 3d": {"electrons_per_atom": 3.9, "centre_eV": -2.28, "lower_mark_eV": -4.5, "upper_mark_eV": -0.3}, "Ni 3d": {"electrons_per_atom": 8.9, "centre_eV": -2.39, "lower_mark_eV": -3.8, "upper_mark_eV": -1.2}, "Rh 4d": {"electrons_per_atom": 8.4, "centre_eV": -3.15, "lower_mark_eV": -5.1, "upper_mark_eV": -1.3}, "Zn 3d": {"electrons_per_atom": 10.0, "centre_eV": -7.36, "lower_mark_eV": -7.7, "upper_mark_eV": -6.6}}, "states_at_the_fermi_level_per_eV_per_atom": 0.7, "mean_states_per_eV_per_atom_in_ranges_from_the_fermi_level": {"−1.5 to 0 eV": 0.71, "−0.3 to 0 eV": 0.71, "0 to 0.3 eV": 0.65, "0 to 1.5 eV": 0.88}, "shares_at_the_fermi_level_percent": {"V 3d": 49, "Ni 3d": 22, "Rh 4d": 16, "the rest": 12}, "states_at_the_fermi_level_per_eV_per_atom_of_its_element": {"V 3d": 1.36, "Ni 3d": 0.63, "Rh 4d": 0.45, "Zn 3d": 0.008}}, "structure": {"cell": {"a": 2.929, "c": 5.95}, "sites": [["V", "1a", 0, 0, 0], ["Ni", "1b", 0.5, 0.5, 0.2452], ["Rh", "1b", 0.5, 0.5, 0.7528], ["Zn", "1a", 0, 0, 0.4782]], "relaxed_in": "r²SCAN", "starting_structure": "a calculated one from the Alexandria database"}, "ground_state": {"method": "r²SCAN", "program": "our DFT code", "energy_above_hull_meV_per_atom": 53, "magnetic_order": "ferromagnetic", "kind_of_order_is_decided_in_this_method": false}, "notes_on_the_results": {"notes": ["Within 1.5 eV of the Fermi level the density of states, per eV and atom and averaged over about 0.1 eV, is highest (1.17) at +0.85 eV. Within 1.5 eV of the Fermi level it is lowest (0.48) at −0.95 eV.", "The remaining notes are on the crystal's structure and ground state.", "The crystal's relaxation moved far from the starting structure.", "The magnetic order is undecided, since the lowest states are too close to rank with confidence."]}, "run_times": {"this_property": ["Our DFT code, r²SCAN single point with density of states (4 atoms, 864 k-points, 5,324-point k-mesh for the density of states, spin-polarised): 2.8 min on 4 vCPUs (Intel Xeon)."]}}